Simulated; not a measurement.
{"formula": "Rb3Bi3UTe8", "space_group": "R-3m", "property": "orbital make-up of the electronic states", "method": {"name": "r²SCAN+rVV10, with Löwdin's projections of the states", "program": "our DFT code", "known_error": "In our tests on 61 crystals, our DFT code and VASP agreed within 0.05 eV on a centre and 1 point on a share nine times in ten, but another choice of orbitals often changes a share by 10 to 60% of itself, and typically moves a centre by 0.1 eV, or by 0.3 for an early metal's d and 0.7 for a metal's p."}, "notes": ["Our DFT code projects the states on free atoms' orbitals, made orthogonal by Löwdin's method, and our own script averages over energy, so counts and shares are approximate.", "A shell's centre is the mean energy of the middle 80% of its filled states, over all its element's atoms, and its marks are the means around their 10% and 90% points. Its count includes its share of the bonds, so a formally empty shell has one too.", "In reality the 5f states of U are much changed by spin–orbit coupling and by correlation, which are left out, so their figures are only a rough guide.", "The shares of the highest filled and the lowest empty state are means over any states that are degenerate with them. Those within 0.3 eV can differ, since a flatter band nearby can outweigh that state.", "The rest of the states lies in shells that aren't named, such as most elements' outer s, or in no orbital, as between the atoms. Most metals' empty p shells aren't projected on, so their neighbours' counts and shares take in part of that weight.", "The d shell of U is wide enough to take in part of the neighbours' states, so its weight in the filled states can be too high.", "These states are calculated without spin–orbit coupling, which would split Bi 6p, Rb 4p and Te 5p, and could mix or swap the make-up of the band edges.", "The remaining notes are on the crystal's structure and ground state.", "A partly filled 5f shell has several states in r²SCAN, and a calculation can end in one that is up to 0.1 eV per atom above the lowest, with another gap and another ranking of the magnetic orders.", "The ground state's moments on uranium are the spins alone, without the orbital moments that spin–orbit coupling brings. The real moments on uranium, and their order, may be quite different, or they may vanish.", "The ground state's band edges weren't searched for again with spin–orbit coupling, so its gap with that may be too wide. The ground state's two gaps alone don't show whether spin–orbit coupling has inverted the bands.", "With moments on an open 5f shell, the gap in r²SCAN+rVV10 was typically one to two thirds of HSE06's in our tests, both without spin–orbit coupling, which may narrow them.", "With spin–orbit coupling a gap in r²SCAN+rVV10 is usually too narrow, unless the bands are inverted, so it needn't be nearer the real one than the gap without.", "r²SCAN+rVV10 can choose the wrong magnetic order, or give one to a crystal that really has none."], "caution": "The crystal's structure or ground state is in some doubt; see the notes after the results.", "values": {"filled_shells": {"Rb 4p": {"electrons_per_atom": 6.0, "centre_eV": -11.37, "lower_mark_eV": -11.6, "upper_mark_eV": -11.1}, "Bi 6s": {"electrons_per_atom": 2.0, "centre_eV": -10.51, "lower_mark_eV": -12.4, "upper_mark_eV": -4.1}, "Bi 6p": {"electrons_per_atom": 2.5, "centre_eV": null, "lower_mark_eV": null, "upper_mark_eV": -2.1}, "U 6d": {"electrons_per_atom": 2.4, "centre_eV": null, "lower_mark_eV": null, "upper_mark_eV": -1.1}, "U 5f": {"electrons_per_atom": 2.9, "centre_eV": -0.43, "lower_mark_eV": -1.3, "upper_mark_eV": 0.0}, "Te 5s": {"electrons_per_atom": 1.8, "centre_eV": -10.21, "lower_mark_eV": -11.8, "upper_mark_eV": -8.3}, "Te 5p": {"electrons_per_atom": 4.6, "centre_eV": -1.69, "lower_mark_eV": -3.5, "upper_mark_eV": -0.7}}, "shares_within_0.3_eV_of_the_valence_band_top_percent": {"U 5f": 75, "Te 5p": 22, "Bi 6p": 1, "Bi 6s": 1, "the rest": 1}, "shares_within_0.3_eV_of_the_conduction_band_bottom_percent": {"U 5f": 76, "Te 5p": 19, "Bi 6p": 2, "the rest": 2}, "shares_of_the_highest_filled_state_percent": {"U 5f": 72, "Te 5p": 25, "Bi 6s": 1, "Bi 6p": 1, "the rest": 1}, "shares_of_the_lowest_empty_state_percent": {"U 5f": 73, "Te 5p": 18, "Bi 6p": 5, "the rest": 4}}, "structure": {"cell": {"a": 9.006, "c": 25.851}, "sites": [["Rb", "9d", 0.5, 0, 0.5], ["Bi", "9e", 0.5, 0, 0], ["U", "3a", 0, 0, 0], ["Te", "6c", 0, 0, 0.2648], ["Te", "18h", 0.1642, 0.8358, 0.0671]], "relaxed_in": "r²SCAN+rVV10", "starting_structure": "a calculated one from the Alexandria database"}, "ground_state": {"method": "r²SCAN+rVV10", "program": "our DFT code", "energy_above_hull_meV_per_atom": 27, "magnetic_order": "antiferromagnetic", "kind_of_order_is_decided_in_this_method": false}, "notes_on_the_results": {"notes": ["Part of Bi 6p lies far down, among the s bands, which pull its lower mark down to −8.7 eV, and can pull its centre too, which comes out at −3.46 eV, so neither is given as a value.", "Part of U 6d lies far down, among the s bands, which pull its lower mark down to −10.4 eV, and can pull its centre too, which comes out at −2.97 eV, so neither is given as a value.", "Energies are from the valence-band top, and states are counted down to −12 eV, or −17 for Rb 4p, Bi 6s, Bi 6p, U 6d, Te 5s and Te 5p. A shell may have gaps between its marks, so its centre is a mean and needn't be a level. Weight in a distant band can pull a mark far out, and the centre too.", "The highest energy at which Rb 4p holds most of the states is −11.19 eV, and the next band begins 0.55 eV above that.", "The remaining notes are on the crystal's structure and ground state.", "The magnetic order is undecided, since the lowest states are too close to rank with confidence.", "In its magnetic order, a distortion strains the crystal by up to 0.4%, which is averaged out in the structure that is given."]}, "run_times": {"this_property": ["Our DFT code, r²SCAN+rVV10 single point with density of states (30 atoms, 48 k-points, 196-point k-mesh for the density of states, spin-polarised): 14 min on 16 vCPUs (Intel Xeon)."]}}